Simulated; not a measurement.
{"formula": "Cu2O", "space_group": "P2_1/m", "property": "Bader charges", "method": {"name": "r²SCAN, with Bader's analysis of the density", "program": "our DFT code", "known_error": "In our tests on over 100 crystals, our DFT code's and VASP's mean charges of an element differed by 0.01 e in the median, and by about 0.3 e at most, in perchlorates, where our DFT code's match a calculation with all the electrons."}, "notes": ["Sites are numbered by element in the order of the structure's list, and are given only where an element's atoms differ by 0.05 e or more.", "A Bader charge is not an oxidation state: in a salt it's usually smaller, and in an alloy it also counts how the atoms share the space.", "Our own script averages the atoms' charges, and gives any maximum of the density on a bond between two like atoms of a non-metal or metalloid to those atoms.", "Electrons between the atoms, as in an electride, count as an atom's unless the density has a maximum there.", "The remaining notes are on the crystal's structure and ground state.", "r²SCAN binds monovalent Cu in oxides too weakly against divalent Cu and the metal, by about 0.1 eV for each Cu atom in our test against measurement. So it makes Cu₂O unstable against CuO and Cu, though the real one is stable.", "r²SCAN puts Cu's and Ag's filled d levels too high, so such a compound's gap is typically 0.8 to 1.5 eV too narrow, and can close."], "caution": "The crystal's structure or ground state is in some doubt; see the notes after the results.", "values": {"mean_charges_e": {"Cu": 0.57, "O": -1.14}, "charges_of_unlike_sites_e": {"Cu1": 0.54, "Cu2": 0.61}, "mean_basin_volumes_Å3": {"Cu": 13.5, "O": 10.5}}, "structure": {"cell": {"a": 3.211, "b": 5.191, "c": 4.547, "beta": 99.09}, "sites": [["Cu", "2a", 0, 0, 0], ["Cu", "2d", 0.5, 0, 0.5], ["O", "2e", 0.1433, 0.25, 0.2929]], "relaxed_in": "r²SCAN", "starting_structure": "a calculated one from the Open Quantum Materials Database"}, "ground_state": {"method": "r²SCAN", "program": "our DFT code", "energy_above_hull_meV_per_atom": 162, "magnetic_order": "none"}, "notes_on_the_results": {"notes": ["The remaining notes are on the crystal's structure and ground state.", "The crystal's relaxation began in space group P2_1 with 6 atoms in the primitive cell, and ended within 0.03 Å of the higher symmetry of space group P2_1/m.", "Another structure of this formula, a measured one (COD 9007497) in space group Pn-3m, lies 136 meV per atom below the crystal."]}, "run_times": {"this_property": ["Our DFT code, r²SCAN single point with Bader charges (6 atoms, 1,200 k-points): 49 s on 4 vCPUs (AMD EPYC)."]}}